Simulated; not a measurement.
{"formula": "PtS", "space_group": "P4_2/m", "property": "refractive index and optical absorption", "method": {"name": "r²SCAN by independent particles, moved to HSE06's gap, without excitons, local fields, phonons or spin–orbit coupling", "program": "dft", "known_error": "In our tests on 54 crystals with direct gaps over 1.2 eV, it missed the refractive index measured below the gap by 3% on average, while Abbe numbers were about a quarter too high, and absorption near the edge was often only half the measured."}, "notes": ["The onsets share the error of HSE06's gap. In our tests on nine compounds of Pd, Pt or Ir without moments, none an oxide, fluoride or chloride, HSE06 missed the measured gap by 0.3 eV on average, either way.", "The remaining notes are on the crystal's structure and ground state.", "A real form can lie above another if it is made at high pressure or temperature. DFT can also misrank two forms, as r²SCAN puts rutile above anatase, and hcp Co above bcc."], "caution": "Some of these results are doubtful; see the notes after them.", "structure": {"cell": {"a": 6.449, "c": 6.618}, "sites": [["Pt", "2c", 0, 0.5, 0], ["Pt", "2e", 0, 0, 0.25], ["Pt", "4j", 0.4709, 0.2557, 0], ["S", "8k", 0.1936, 0.3073, 0.227]], "relaxed_in": "r²SCAN", "starting_structure": "a calculated one from the Materials Project"}, "values": {"refractive_index_at_long_wavelengths": 3.62, "electronic_permittivity": 13.1, "refractive_index_at_589_nm": 4.36, "refractive_index_at_589_nm_by_polarisation": {"across c": 4.22, "along c": 4.64}, "birefringence_at_long_wavelengths": 0.085, "birefringence_at_589_nm": 0.423, "abbe_number": null, "onset_of_direct_absorption_at_1_per_μm_eV": 1.62, "onset_above_band_gap_eV": 0.36, "onset_of_direct_absorption_at_10_per_μm_eV": 2.25, "direct_absorption_at_589_nm_per_μm": 9.1, "efficiency_of_an_ideal_solar_cell_0.5_μm_thick_by_direct_absorption_percent": 23.3}, "ground_state": {"method": "r²SCAN", "program": "dft", "energy_above_hull_meV_per_atom": 36, "magnetic_order": "none"}, "notes_on_the_results": {"notes": ["Every transition is moved up by 0.82 eV, which makes the least direct gap 1.36 eV, as in HSE06. The band gap in HSE06 is 1.25 eV, and without phonons nothing is absorbed between the two.", "The transition across r²SCAN's least direct gap, at Γ, is forbidden or nearly so: its Kane energy 2|p|²/m is under 0.01 eV. The first transition at that point whose mean Kane energy is 1 eV or more lies 1.22 eV higher.", "Some polarisation reaches 1 per μm at 1.48 eV, and at 1.96 eV all of them do, a spread of 0.48 eV. By axis, it is first reached at 1.48 eV across c and 1.96 eV along c.", "Up to 8 eV, the mean ε₂, smoothed, has peaks of 17 at 3.1 eV and 16 at 4.6 eV.", "Light of 589 nm lies above the direct gap, so the index there is the real part of a complex one, which we haven't tested and which can change fast with the wavelength. The mean index rises by 0.4653 from 656 to 486 nm, for an Abbe number of 7.2, which doesn't count, since the crystal absorbs at or near those wavelengths.", "Sunlight (AM1.5G) offers 37.4 mA/cm² above the band gap of 1.25 eV, of which a film 500 nm thick on a mirror, with no reflection at its front, absorbs 26.6. With only the radiative loss of a perfect absorber with that gap, a film's efficiency would be 23.3%. That is as uncertain as the absorption near the edge.", "The shift exceeds the gap that it corrects, so the strength of the absorption near the edge is uncertain. If p, d or f levels of Pt form a band edge, spin–orbit coupling mixes them, which can brighten a weak or forbidden transition, though not one that parity forbids, and can shrink the spread between polarisations.", "Spin–orbit coupling, which is left out, narrows the least direct gap by 0.17 eV, and may move the onsets by as much. The absorption at 589 nm could then be much stronger.", "The remaining notes are on the crystal's structure and ground state.", "The crystal lies 36 meV per atom above another structure of this formula, a measured one (COD 1011334) in space group P4_2/mmc.", "In r²SCAN, a gap as narrow as this crystal's is often half the real one, or less."]}, "run_times": {"this_property": ["HSE06 single point with band energies (16 atoms, 54 k-points, bands at 5 k-points): 78 s on 16 vCPUs (AMD EPYC).", "r²SCAN single point with independent-particle optics, 2 runs (16 atoms, 128 k-points): 25 s (1 k-point for the optics, 62 empty bands) and 13 min (96 empty bands) on 4 vCPUs (AMD EPYC).", "Together these used 76 vCPU-minutes."]}}